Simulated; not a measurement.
{"formula": "Ca2AgZn3", "space_group": "Cm", "property": "electric field gradients and quadrupole couplings", "method": {"name": "r²SCAN", "program": "dft", "known_error": "In our tests on 74 crystals, 83 quadrupole couplings of various elements lay typically 10% from the measured ones, and within 25% four times in five, though small ones can be far off."}, "notes": ["The gradients are for atoms at rest. Vzz is the tensor's principal value of largest size. A coupling is the size of eQVzz/h, for the isotope's tabulated quadrupole moment Q (Stone, IAEA, INDC(NDS)-0833, 2021). A site's number counts its element's sites in the structure's order."], "caution": "Some of these results are doubtful; see the notes after them.", "values": {"sites": {"Ca1": {"Vzz_1e21_V_per_m2": 0.77, "asymmetry": 0.14, "isotope": "43Ca", "quadrupole_coupling_size_MHz": 0.758, "highest_NQR_line_MHz": 0.162}, "Ca2": {"Vzz_1e21_V_per_m2": 0.71, "asymmetry": 0.55, "isotope": "43Ca", "quadrupole_coupling_size_MHz": 0.702, "highest_NQR_line_MHz": 0.146}, "Ag": {"Vzz_1e21_V_per_m2": 5.11, "asymmetry": 0.05}, "Zn1": {"Vzz_1e21_V_per_m2": 3.43, "asymmetry": 0.92, "Vzz_axis": "at 84° to its shortest bond (to Zn)", "isotope": "67Zn", "quadrupole_coupling_size_MHz": 10.1, "highest_NQR_line_MHz": 2.71}, "Zn2": {"Vzz_1e21_V_per_m2": 1.71, "asymmetry": 0.29, "Vzz_axis": "at 73° to its shortest bond (to Zn)", "isotope": "67Zn", "quadrupole_coupling_size_MHz": 5.03, "highest_NQR_line_MHz": 1.49}, "Zn3": {"Vzz_1e21_V_per_m2": -2.95, "asymmetry": 0.31, "Vzz_axis": "along b", "isotope": "67Zn", "quadrupole_coupling_size_MHz": 8.71, "highest_NQR_line_MHz": 2.57}}}, "structure": {"cell": {"a": 10.467, "b": 4.581, "c": 7.37, "beta": 133.97}, "sites": [["Ca", "2a", 0, 0, 0], ["Ca", "2a", 0.1047, 0, 0.6069], ["Ag", "2a", 0.3916, 0, 0.5834], ["Zn", "2a", 0.3857, 0, 0.1971], ["Zn", "2a", 0.7094, 0, 0.3984], ["Zn", "2a", 0.7243, 0, 0.0462]], "relaxed_in": "r²SCAN", "starting_structure": "a calculated one from the Materials Project"}, "ground_state": {"method": "r²SCAN", "program": "dft", "energy_above_hull_meV_per_atom": 1, "magnetic_order": "none"}, "notes_on_the_results": {"notes": ["At Ca1, Ca2 and Ag, a coarser mesh of k-points may change the gradient by up to a quarter, or by 0.04 × 10²¹ V/m² where it is small.", "Where the asymmetry is near 1, Vzz's sign and axis say little."]}, "run_times": {"this_property": ["r²SCAN single point with electric field gradients, 2 runs (6 atoms): 21 s (1,440 k-points) and 33 s (3,072 k-points) on 16 vCPUs (AMD EPYC)."]}}